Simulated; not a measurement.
{"formula": "Mg3MnTa3N8", "space_group": "R-3m", "property": "relaxed structure and formation energy", "method": {"name": "r²SCAN", "program": "dft", "known_error": "On magnetic metals in our tests, it missed measured formation enthalpies by 0.08 eV per atom and volumes by 2% on average. Its competing phases and elements may have used any of our builds. Put on one zero, their energies agreed within 0.13 meV per atom in nine of ten, but about one magnetic run in fifty ended in another state."}, "notes": ["A learned potential took the relaxation's first steps, and DFT finished it. No distortion of lower symmetry was looked for, except any that an order of spins or orbitals brings, so the crystal may be unstable against one.", "The values with spin–orbit coupling rest on a further run, with no atom moved and the spins started along c. All the others leave it out.", "The hull is built from a list of measured and predicted phases of these elements, in the same method. Most of those were relaxed by a learned potential and then loosely by DFT, which in a few left the potential's cell as it was.", "In our tests the cohesive energies of 22 transition metals missed by 0.4 eV per atom on average, and a compound carries its elements' errors in proportion.", "The states at the Fermi level are averaged over about 0.1 eV.", "A label such as N1 counts that element's sites, in the structure's order.", "Our list of phases has no other structure of this formula, so none was compared.", "r²SCAN can give a metal moments that are too large, or that the real one lacks, and can choose the wrong order."], "caution": "Some of these results are doubtful; see the notes after them.", "structure": {"cell": {"a": 6.054, "c": 15.209}, "sites": [["Mg", "9d", 0.5, 0, 0.5], ["Mn", "3a", 0, 0, 0], ["Ta", "9e", 0.5, 0, 0], ["N", "6c", 0, 0, 0.253], ["N", "18h", 0.1613, 0.8387, 0.074]], "relaxed_in": "r²SCAN", "before_relaxation": {"source": "a calculated one from the Alexandria database", "space_group": "R-3m", "cell": {"a": 6.082, "c": 15.348}, "sites": [["Mg", "9d", 0.5, 0, 0.5], ["Mn", "3a", 0, 0, 0], ["Ta", "9e", 0.5, 0, 0], ["N", "6c", 0, 0, 0.2529], ["N", "18h", 0.1619, 0.8381, 0.0743]]}}, "values": {"formation_energy_eV_per_atom": -1.129, "energy_above_hull_meV_per_atom": 83, "cohesive_energy_eV_per_atom": 5.83, "band_gap_eV": 0.0, "states_at_fermi_level_per_eV_per_atom": 0.16, "unenhanced_sommerfeld_coefficient_mJ_per_K2_per_mol_of_atoms": 0.38, "density_g_per_cm3": 8.08, "volume_Å3_per_atom": 10.73, "magnetic_order": "antiferromagnetic", "kind_of_order_is_decided_in_this_method": true, "net_moment_μB_per_formula_unit": 0.0, "formation_energy_with_spin_orbit_eV_per_atom": -1.126, "band_gap_with_spin_orbit_eV": 0.0, "states_at_fermi_level_with_spin_orbit_per_eV_per_atom": 0.16, "dimensions_of_bonding": 3, "is_polar": false, "nearest_neighbours_Å": {"Mn–N": 2.03, "Ta–N": 2.1, "Mg–N": 2.19}, "neighbours": {"Mg": "6 N (2 at 2.19 and 4 at 2.22 Å) [MgN₆ octahedron, angles 82 to 98°]", "Mn": "6 N at 2.03 Å and 6 Ta at 3.03 Å [MnN₆ octahedron]", "Ta": "6 N (4 at 2.10 and 2 at 2.13 Å), 4 Ta at 3.03 Å and 2 Mn at 3.03 Å [TaN₆ octahedron, angles 84 to 96°]", "N1": "3 Ta at 2.13 Å and 3 Mg at 2.19 Å", "N2": "1 Mn at 2.03 Å, 2 Ta at 2.10 Å and 2 Mg at 2.22 Å"}, "shortest_distances_of_other_pairs_Å": {"Mg–Mg": 3.03, "Mg–Mn": 3.08, "Mg–Ta": 3.08}, "lowest_mixture_of_other_formulas": [{"formula": "Mg2TaN3", "space_group": "C2/m", "share_of_atoms": 0.6, "formation_energy_eV_per_atom": -1.323, "structure_is_by_analogy": true}, {"formula": "Ta3N5", "space_group": "Cmcm", "share_of_atoms": 0.267, "formation_energy_eV_per_atom": -1.274, "structure_is_from": "the Materials Project"}, {"formula": "MnN", "space_group": "Fm-3m", "share_of_atoms": 0.133, "formation_energy_eV_per_atom": -0.587, "structure_is_from": "the Materials Project"}], "energy_above_that_mixture_meV_per_atom": 83}, "notes_on_the_results": {"notes": ["Through its 6 N, Mg shares edges with 4 Mg, 2 Mn and 4 Ta, and corners with 6 Ta. Through its 6 N, Mn shares edges with 6 Mg and 6 Ta. Through its 6 N, Ta shares edges with 4 Mg, 2 Mn and 4 Ta, and corners with 6 Mg.", "The formation energy is relative to hcp Mg, antiferromagnetic δ-Mn (lower in r²SCAN than its usual form), bcc Ta and N₂ molecules.", "Its Fermi level lies about 0.8 eV above a gap of about 0.7 eV, with 2 electrons between them for every 30 atoms.", "Without a U, r²SCAN may turn an insulating nitride with moments into a metal: in our tests HSE06 opened a gap of over 0.3 eV in 12 of 40 such metals."]}, "run_times": {"relaxation_and_ground_state": ["The learned potential PET-OMat, first guess at the structure, which DFT may not use (15 atoms): 13 s on 4 vCPUs (AMD EPYC).", "r²SCAN single point, 3 runs (15 atoms): from 9 s (4×4×4 k-mesh, spin-polarised) to 21 s (7×7×7 k-mesh, light settings) on 4 vCPUs (Intel Xeon), summing to 41 s.", "r²SCAN single point, 19 runs (spin-polarised): from 4 s (15 atoms, 5×5×5 k-mesh, light settings) to 29 s (30 atoms, 216 k-points, light settings) on 16 vCPUs, summing to 3.5 min.", "r²SCAN relaxation, 4 runs (spin-polarised): from 12 s (15 atoms, 6×6×6 k-mesh, 6 steps) to 33 s (30 atoms, 120 k-points, 6 steps) on 16 vCPUs (AMD EPYC), summing to 82 s.", "r²SCAN single point with band energies (30 atoms, 256 k-points, bands at 98 k-points, spin-polarised): 27 s on 16 vCPUs (AMD EPYC).", "r²SCAN single point with density of states (30 atoms, 64 k-points, 512-point k-mesh for the density of states, spin-polarised): 18 s on 16 vCPUs (AMD EPYC).", "r²SCAN+SOC single point with density of states (30 atoms, 64 k-points, 512-point k-mesh for the density of states): 40 s on 16 vCPUs (AMD EPYC).", "Together these used 1.7 vCPU-hours."]}}